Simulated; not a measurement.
{"formula": "RbPuNbO6", "space_group": "C2", "property": "relaxed structure and formation energy", "method": {"name": "r²SCAN+U (U = 1 eV on Pu)", "program": "dft", "known_error": "On 18 oxides and halides of Np and Pu in our tests, each left out of the fit of its elements' energies, it missed measured formation enthalpies by 0.04 eV per atom on average, but, partly against estimated enthalpies, it put some halides 0.05 to 0.27 too low."}, "notes": ["A learned potential took the relaxation's first steps, and DFT finished it. No distortion of lower symmetry was looked for, except any that an order of spins or orbitals brings, so the crystal may be unstable against one.", "The values with spin–orbit coupling rest on a further run, with no atom moved and the spins started along c. All the others leave it out.", "The hull is built from a list of measured and predicted phases of these elements, in the same method. Most of those were relaxed by a learned potential and then loosely by DFT, which in a few left the potential's cell as it was.", "The energies of the metals with a U, and of O₂, F₂ and Cl₂, each have a shift that is fitted to measured formation enthalpies.", "The density takes Pu's mass number as 244.", "A label such as O1 counts that element's sites, in the structure's order.", "The formation energy is relative to bcc Rb, Pu's fitted energy, bcc Nb and O₂'s fitted energy.", "Our list of phases has no other structure of this formula, so none was compared.", "The moments on plutonium are the spins alone, without the orbital moment, which opposes the spin and is usually as large or larger. The real moments on plutonium, and their order, may be quite different, or they may vanish.", "Plutonium has no stable isotope, so this crystal is radioactive.", "The formation energy isn't corrected for spin–orbit coupling.", "In our tests on NpO₂ and PuO₂, the gap in r²SCAN+U was 0.9 to 1.4 eV too narrow (against the measured gaps in McCleskey et al., J. Appl. Phys. 113, 013515, 2013).", "With spin–orbit coupling a gap in r²SCAN+U is usually too narrow, so it needn't be nearer the real one than the gap without.", "r²SCAN+U can choose the wrong magnetic order, or give one to a crystal that really has none."], "caution": "Some of these results are doubtful; see the notes after them.", "structure": {"cell": {"a": 5.288, "b": 10.764, "c": 6.089, "beta": 94.72}, "sites": [["Rb", "2a", 0, 0, 0], ["Pu", "2b", 0, 0.6901, 0.5], ["Nb", "2b", 0, 0.3913, 0.5], ["O", "4c", 0.132, 0.5107, 0.328], ["O", "4c", 0.2183, 0.8238, 0.3245], ["O", "4c", 0.2259, 0.1972, 0.3054]], "relaxed_in": "r²SCAN+U (U = 1 eV on Pu)", "before_relaxation": {"source": "a calculated one from the Alexandria database", "space_group": "C2", "cell": {"a": 5.379, "b": 10.277, "c": 6.243, "beta": 92.84}, "sites": [["Rb", "2a", 0, 0, 0], ["Pu", "2b", 0, 0.6794, 0.5], ["Nb", "2b", 0, 0.3659, 0.5], ["O", "4c", 0.127, 0.499, 0.3295], ["O", "4c", 0.2051, 0.814, 0.3187], ["O", "4c", 0.2091, 0.1946, 0.3196]]}}, "values": {"formation_energy_eV_per_atom": -2.687, "energy_above_hull_meV_per_atom": 82, "band_gap_eV": 1.96, "gap_is_direct": true, "least_direct_gap_eV": 1.96, "density_g_per_cm3": 4.98, "volume_Å3_per_atom": 19.19, "magnetic_order": "ferromagnetic", "kind_of_order_is_decided_in_this_method": false, "net_moment_μB_per_formula_unit": 2.0, "band_gap_with_spin_orbit_eV": 1.85, "dimensions_of_bonding": 3, "is_polar": true, "nearest_neighbours_Å": {"Pu–O": 1.8, "Nb–O": 1.83, "Rb–O": 2.9}, "neighbours": {"Rb": "6 O (2 at 2.90, 2 at 2.91 and 2 at 3.00 Å) [RbO₆ octahedron, angles 79 to 104°; 2 more O at 3.75 Å]", "Pu": "6 O (2 at 1.80, 2 at 2.18 and 2 at 2.33 Å, the nearest two 175° apart) [PuO₆ octahedron, uneven bonds, angles 68 to 98°]", "Nb": "4 O (2 at 1.83 and 2 at 1.90 Å) [NbO₄, with angles of 91, 105, 106 and 135°]", "O1": "1 Nb at 1.83 Å, 1 Pu at 2.33 Å and 1 Rb at 2.90 Å", "O2": "1 Nb at 1.90 Å, 1 Pu at 2.18 Å and 1 Rb at 2.91 Å", "O3": "1 Pu at 1.80 Å and 1 Rb at 3.00 Å"}, "shortest_distances_of_other_pairs_Å": {"Pu–Nb": 3.22}, "lowest_mixture_of_other_formulas": [{"formula": "RbNbO3", "space_group": "P-1", "share_of_atoms": 0.556, "formation_energy_eV_per_atom": -2.817, "structure_is_from": "the Materials Project"}, {"formula": "PuO2", "space_group": "Fm-3m", "share_of_atoms": 0.333, "formation_energy_eV_per_atom": -3.613, "structure_is_from": "the Materials Project"}, {"formula": "O2", "share_of_atoms": 0.111}], "energy_above_that_mixture_meV_per_atom": 82}, "notes_on_the_results": {"notes": ["The lowest orders that were compared lie within 1 meV per magnetic atom of each other, so in this method the crystal would order only below about 10 K, if at all, unless other pairs of spins couple more strongly.", "Through its 6 O, Pu shares an edge with 1 Nb, and corners with 2 Nb. Through its 4 O, Nb shares an edge with 1 Pu, and corners with 2 Pu. That count leaves out Rb.", "The magnetic order is undecided, since the lowest states are too close to rank with confidence.", "The gap depends on the order: in r²SCAN+U and on the same k-points, another state, with opposed spins and no net moment, has a gap that is 0.06 eV wider.", "Occupations of the f shells' natural orbitals, out of 1 for each spin, with U = 1 eV on Pu: Pu, majority 0.99, 0.98, 0.65, 0.33, 0.31, 0.15, 0.13 and minority 0.56, 0.24, 0.23, 0.14, 0.11, 0.05, 0.01. These 5f orbitals are found without spin–orbit coupling, which would mix them, so the real states are combinations of them.", "The electrons with a U may settle in several states, and this is the lowest that a search found in this cell.", "The band gap is direct, at a point near k = (0.63, 0, −0.31). Both edges of the gap belong to the majority spin. The conduction bands are as low at the zone-boundary point k = (0, 1, 0), to within 0.01 eV. Here k is in the reciprocal axes of the conventional cell."]}, "run_times": {"relaxation_and_ground_state": ["The learned potential PET-OMat, first guess at the structure, which DFT may not use (9 atoms): 6 s on 4 vCPUs (AMD EPYC).", "r²SCAN+U single point, 13 runs: from 5 s (9 atoms, 60 k-points, light settings) to 25 s (18 atoms, 40 k-points, spin-polarised, light settings) on 4 vCPUs (AMD EPYC), summing to 3.7 min.", "r²SCAN+U single point, 6 runs (spin-polarised): from 11 s (18 atoms, 40 k-points, light settings) to 33 s (18 atoms, 120 k-points) on 16 vCPUs, summing to 2.0 min.", "r²SCAN+U search for the lowest filling of the orbitals, 2 runs (9 atoms, 3×3×3 k-mesh, spin-polarised, light settings): 8 to 12 s each on 4 vCPUs (AMD EPYC).", "r²SCAN+U relaxation (9 atoms, 60 k-points, spin-polarised, 14 steps): 1.9 min on 16 vCPUs (Intel Xeon).", "r²SCAN+U single point with band energies, 2 runs (9 atoms, 240 k-points, spin-polarised): 22 s (bands at 122 k-points) and 42 s (bands at 51 k-points) on 16 vCPUs.", "r²SCAN+U single point with band energies (9 atoms, 36 k-points, bands at 22 k-points, spin-polarised): 18 s on 4 vCPUs (AMD EPYC).", "r²SCAN+U+SOC single point with band energies, 2 runs (9 atoms, 36 k-points): 47 s (bands at 22 k-points) and 3.0 min (with a search for the band edges over many further k-points) on 16 vCPUs (Intel Xeon).", "Together these used 2.7 vCPU-hours."]}}